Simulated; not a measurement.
{"formula": "Ni2PtZn", "space_group": "I-4m2", "property": "electric field gradients and quadrupole couplings", "method": {"name": "r²SCAN", "program": "our DFT code", "known_error": "These runs use our DFT code's usual PAW data, as the ground state did."}, "notes": ["The gradients are for atoms at rest. Vzz is the tensor's principal value of largest size. A coupling is the size of eQVzz/h, for the isotope's tabulated quadrupole moment Q (Stone, IAEA, INDC(NDS)-0833, 2021). A site's number counts its element's sites in the structure's order.", "Spin–orbit coupling is left out, which can move the gradients at and beside Pt. In our tests it moved some heavy elements' by next to nothing, and Bi's in Bi₂Se₃ by over half.", "We haven't compared a gradient at Pt with measurement, so the known error doesn't cover it.", "The gradients are those of the magnetic state, whose order, uneven filling of the orbitals or slight distortion can give a site a gradient or an asymmetry that the structure's symmetry forbids. Where it makes a site's atoms differ, the largest is given. An NQR line leaves out the hyperfine field of that order, which would split it.", "The remaining notes are on the crystal's structure and ground state.", "r²SCAN can give a metal moments that are too large, or that the real one lacks, and can choose the wrong order."], "caution": "Some of these results are doubtful; see the notes after them.", "structure": {"cell": {"a": 3.732, "c": 7.142}, "sites": [["Ni", "2a", 0, 0, 0], ["Ni", "2c", 0, 0.5, 0.25], ["Pt", "2b", 0, 0, 0.5], ["Zn", "2d", 0, 0.5, 0.75]], "relaxed_in": "r²SCAN", "starting_structure": "a calculated one from the Alexandria database"}, "values": {"sites": {"Ni1": {"Vzz_1e21_V_per_m2": 1.03, "asymmetry": 0.0, "isotope": "61Ni", "quadrupole_coupling_size_MHz": 4.02, "highest_NQR_line_MHz": 2.01}, "Ni2": {"Vzz_1e21_V_per_m2": 4.48, "asymmetry": 0.0, "isotope": "61Ni", "quadrupole_coupling_size_MHz": 17.5, "highest_NQR_line_MHz": 8.77}, "Pt": {"Vzz_1e21_V_per_m2": 5.4, "asymmetry": 0.0, "Vzz_axis": "along c"}, "Zn": {"Vzz_1e21_V_per_m2": -1.49, "asymmetry": 0.0, "isotope": "67Zn", "quadrupole_coupling_size_MHz": 4.4, "highest_NQR_line_MHz": 1.32}}}, "ground_state": {"method": "r²SCAN", "program": "our DFT code", "energy_above_hull_meV_per_atom": 55, "magnetic_order": "ferromagnetic"}, "notes_on_the_results": {"notes": ["By Löwdin's projections in our DFT code, Pt's d orbitals hold 9.21 electrons, and dxy + dx²−y² − (dxz + dyz)/2 − dz² is −0.03, with z along the axis of Vzz. These counts move charge from anions to cations, so they compare only between sites with like neighbours, and to about 0.03 electron. A positive imbalance makes Vzz more positive, but uneven p orbitals, which aren't counted, often outweigh it.", "The gradient at Pt is what is left of large parts that cancel.", "The gradient at Ni1 and Ni2 is less sure than the known error says. In our repeats of gradients over 0.3 × 10²¹ V/m² that passed our other checks, our DFT code's and VASP's sizes differed by over a quarter at 17 of 48 sites of Ni, against 4% of the sites of most other elements.", "At Ni1, Ni2 and Zn, a coarser mesh of k-points may change the gradient by up to a quarter, or by 0.04 × 10²¹ V/m² where it is small."]}, "run_times": {"this_property": ["Our DFT code, r²SCAN single point with electric field gradients (4 atoms, 21,296 k-points, spin-polarised): 2.2 min on 16 vCPUs (Intel Xeon).", "Our DFT code, r²SCAN single point with electric field gradients on a coarser k-mesh as a check (4 atoms, 8,192 k-points, spin-polarised): 2.4 min on 4 vCPUs (Intel Xeon).", "Our DFT code, r²SCAN single point (4 atoms, 4,500 k-points, spin-polarised): 3.0 min on 4 vCPUs (Intel Xeon).", "Together these used 57 vCPU-minutes."]}}